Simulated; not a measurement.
{"formula": "BaY2Ni4Ga2", "space_group": "C2/m", "property": "relaxed structure and formation energy", "method": {"name": "r²SCAN", "program": "dft", "known_error": "On alloys and other crystals with few anions or none in our tests, it missed measured formation enthalpies by 0.05 eV per atom and volumes by 1.5% on average. Its competing phases and elements may have used any of our builds. Put on one zero, their energies agreed within 0.13 meV per atom in nine of ten, but about one magnetic run in fifty ended in another state."}, "notes": ["A learned potential took the relaxation's first steps, and DFT finished it. No distortion of lower symmetry was looked for, except any that an order of spins or orbitals brings, so the crystal may be unstable against one.", "The hull is built from a list of measured and predicted phases of these elements, in the same method. Most of those were relaxed by a learned potential and then loosely by DFT, which in a few left the potential's cell as it was.", "In our tests the cohesive energies of 22 transition metals missed by 0.4 eV per atom on average, and a compound carries its elements' errors in proportion.", "The states at the Fermi level are averaged over about 0.1 eV.", "A label such as Ni1 counts that element's sites, in the structure's order.", "Our list of phases has no other structure of this formula, so none was compared."], "values": {"formation_energy_eV_per_atom": -0.419, "energy_above_hull_meV_per_atom": 83, "cohesive_energy_eV_per_atom": 4.26, "band_gap_eV": 0.0, "states_at_fermi_level_per_eV_per_atom": 0.68, "unenhanced_sommerfeld_coefficient_mJ_per_K2_per_mol_of_atoms": 1.6, "density_g_per_cm3": 6.65, "volume_Å3_per_atom": 19.12, "magnetic_order": "none", "dimensions_of_bonding": 3, "is_polar": false, "nearest_neighbours_Å": {"Ni–Ga": 2.4, "Y–Ni": 2.84, "Ba–Ni": 2.91}, "neighbours": {"Ba": "8 Ni (2 at 2.91, 4 at 3.29 and 2 at 3.33 Å, the nearest two 180° apart) and 6 Ga at 3.54 Å", "Y": "6 Ni at 2.84 to 3.07 Å, 4 Ga (1 at 3.03, 1 at 3.29 and 2 at 3.31 Å) and 3 Y (1 at 3.40 and 2 at 3.60 Å)", "Ni1": "2 Ga at 2.49 Å, 2 Ni at 2.53 and 2.63 Å, 5 Y (2 at 2.84, 1 at 3.02 and 2 at 3.07 Å) and 1 Ba at 3.33 Å", "Ni2": "3 Ga (2 at 2.40 and 1 at 2.53 Å), 3 Ni (2 at 2.54 and 1 at 2.63 Å), 1 Y at 2.89 Å and 3 Ba (1 at 2.91 and 2 at 3.29 Å)", "Ga": "5 Ni (2 at 2.40, 2 at 2.49 and 1 at 2.53 Å), 4 Y (1 at 3.03, 1 at 3.29 and 2 at 3.31 Å) and 3 Ba at 3.54 Å [icosahedron]"}, "shortest_distances_of_other_pairs_Å": {"Ba–Y": 3.78}, "lowest_mixture_of_other_formulas": [{"formula": "Y3Ni6Ga2", "space_group": "Im-3m", "share_of_atoms": 0.815, "formation_energy_eV_per_atom": -0.524, "structure_is_from": "the Materials Project"}, {"formula": "Ba8Ga7", "space_group": "P2_13", "share_of_atoms": 0.159, "formation_energy_eV_per_atom": -0.468, "structure_is_from": "the Materials Project"}, {"formula": "Ba", "share_of_atoms": 0.026}], "energy_above_that_mixture_meV_per_atom": 83}, "structure": {"cell": {"a": 10.571, "b": 4.121, "c": 8.011, "beta": 99.56}, "sites": [["Ba", "2a", 0, 0, 0], ["Y", "4i", 0.3761, 0, 0.611], ["Ni", "4i", 0.0922, 0, 0.6227], ["Ni", "4i", 0.2552, 0, 0.909], ["Ga", "4i", 0.317, 0, 0.228]], "relaxed_in": "r²SCAN", "before_relaxation": {"source": "a calculated one from the Open Quantum Materials Database", "space_group": "C2/m", "cell": {"a": 10.65, "b": 4.138, "c": 8.109, "beta": 99.56}, "sites": [["Ba", "2a", 0, 0, 0], ["Y", "4i", 0.3757, 0, 0.6121], ["Ni", "4i", 0.0906, 0, 0.6219], ["Ni", "4i", 0.2579, 0, 0.9088], ["Ga", "4i", 0.3168, 0, 0.2291]]}}, "notes_on_the_results": {"notes": ["The formation energy is relative to bcc Ba, hcp Y (ferromagnetic in r²SCAN, unlike the real metal; the moments lower that metal by about 40 meV per Y atom), ferromagnetic fcc Ni and α-Ga.", "No lower state came from starting with parallel or opposed spins."]}, "run_times": {"relaxation_and_ground_state": ["The learned potential PET-OMat, first guess at the structure, which DFT may not use (9 atoms): 10 s on 4 vCPUs (AMD EPYC).", "r²SCAN single point, 3 runs (9 atoms): from 12 s (200 k-points, light settings) to 16 s (60 k-points, spin-polarised) on 4 vCPUs (AMD EPYC), summing to 42 s.", "r²SCAN single point, 9 runs: from 8 s (9 atoms, 200 k-points, spin-polarised, light settings) to 26 s (18 atoms, 120 k-points, spin-polarised, light settings) on 16 vCPUs (AMD EPYC), summing to 2.3 min.", "r²SCAN relaxation, 2 runs (9 atoms): 14 s (225 k-points, 6 steps) and 24 s (576 k-points, 4 steps) on 16 vCPUs (AMD EPYC).", "r²SCAN single point with band energies (9 atoms, 288 k-points, bands at 369 k-points): 12 s on 16 vCPUs (AMD EPYC).", "Together these used 53 vCPU-minutes."]}}